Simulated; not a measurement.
{"formula": "SrS", "space_group": "Fm-3m", "property": "relaxed structure and ground state", "method": {"name": "B3LYP", "program": "dft", "in_general": "The crystal is relaxed with density functional theory in a plane-wave PAW code, using B3LYP, a hybrid functional that was fitted to molecules, with a fifth of exact exchange, with spin. DFT starts from a learned potential's guess (PET-MAD or PET-OMat) where that lies near the starting structure, and from the starting structure too where the guess goes far. A few collinear magnetic orders are tried wherever a moment survives, and the relaxation keeps the starting symmetry unless such an order lowers it. All this is at 0 K, for perfectly ordered crystals, without zero-point energy, spin–orbit coupling, a Hubbard U or long-range dispersion forces. Here r²SCAN relaxes each crystal first and searches its magnetic orders. B3LYP then relaxes it again on a coarser k-mesh, and its energy is corrected to the usual mesh by the change that r²SCAN shows between the two. In HSE06, where we tested it, that leaves an error of about 2 meV per atom in an insulator, and up to 20 in a metal. Where both functionals give a crystal no moments and a gap of over 0.15 eV, and r²SCAN shows that the coarser mesh displaces its structure, that is corrected in the same way."}, "values": {"volume_Å3_per_atom": 28.46, "density_g_per_cm3": 3.49, "formation_energy_eV_per_atom": -2.466, "band_gap_eV": 4.0, "least_direct_gap_eV": 4.5, "magnetic_order": "none"}, "structure": {"cell": {"a": 6.106}, "sites": [["Sr", "4a", 0, 0, 0], ["S", "4b", 0.5, 0.5, 0.5]], "relaxed_in": "B3LYP", "starting_structure": "a measured one from the Crystallography Open Database", "before_relaxation": {"space_group": "Fm-3m", "cell": {"a": 6.019}, "sites": [["Sr", "4a", 0, 0, 0], ["S", "4b", 0.5, 0.5, 0.5]]}}, "measured": ["Measured at an unlisted temperature: a = 6.019 Å (Rutt et al., Chemical Communications, 2006; COD 7101265). The relaxed volume is 4.4% larger."], "notes_on_the_results": {"notes": ["Relaxed SrS: space group Fm-3m, 2 atoms in the primitive cell, 28.46 Å³ per atom, 3.49 g/cm³", "Neighbours: Sr has 6 S at 3.05 Å [SrS₆ octahedron]. S has 6 Sr at 3.05 Å.", "Formation energy: −2.466 eV per atom, from fcc Sr (space group Fm-3m) and orthorhombic S₈ (space group Fddd).", "Magnetism: no moments.", "r²SCAN had relaxed the crystal to 27.59 Å³ per atom.", "Band gap (B3LYP): 4.00 eV, indirect, from Γ to X. The least direct gap is 4.50 eV, at X. On this structure r²SCAN's gap is 2.98 eV, and its least direct gap is 3.45 eV."]}, "run_times": {"this_calculation": ["r²SCAN single point, 4 runs (2 atoms): from 1 s (9×9×9 k-mesh) to 3 s (6×6×6 k-mesh, spin-polarised) on 4 vCPUs (Intel Xeon), summing to 6 s.", "r²SCAN relaxation (2 atoms, 6×6×6 k-mesh, 4 steps): 2 s on 4 vCPUs (Intel Xeon).", "B3LYP relaxation (2 atoms, 5×5×5 k-mesh, 4 steps): 28 s on 16 vCPUs (Intel Xeon).", "r²SCAN single point with band energies, 2 runs (2 atoms, 6×6×6 k-mesh): 3 s (bands at 46 k-points) and 3 s (bands at 6 k-points) on 4 vCPUs (Intel Xeon).", "B3LYP single point (2 atoms, 6×6×6 k-mesh): 13 s on 16 vCPUs (Intel Xeon).", "Together these used 12 vCPU-minutes."]}}